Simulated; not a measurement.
{"formula": "Co4CuAl12", "space_group": "C2/m", "property": "Bader charges", "method": {"name": "r²SCAN, with Bader's analysis of the density", "program": "our DFT code", "known_error": "In our tests on over 100 crystals, our DFT code's and VASP's mean charges of an element differed by 0.01 e in the median, and by about 0.3 e at most, in perchlorates, where our DFT code's match a calculation with all the electrons."}, "notes": ["Sites are numbered by element in the order of the structure's list, and are given only where an element's atoms differ by 0.05 e or more.", "A Bader charge is not an oxidation state: in a salt it's usually smaller, and in an alloy it also counts how the atoms share the space.", "Our own script averages the atoms' charges, and gives any maximum of the density on a bond between two like atoms of a non-metal or metalloid to those atoms.", "Electrons between the atoms, as in an electride, count as an atom's unless the density has a maximum there.", "The remaining notes are on the crystal's structure and ground state.", "r²SCAN puts the magnetic metals Cr, Fe and Co too low in energy beside many of their compounds, so one that has been made can seem unstable, most of all where that element is among its competing phases."], "structure": {"cell": {"a": 15.128, "b": 7.952, "c": 12.267, "beta": 108.17}, "sites": [["Co", "4i", 0.1004, 0, 0.5178], ["Co", "4i", 0.1028, 0, 0.8691], ["Co", "4i", 0.4078, 0, 0.5044], ["Co", "4i", 0.4132, 0, 0.1098], ["Co", "8j", 0.1823, 0.2818, 0.22], ["Cu", "2a", 0, 0, 0], ["Cu", "4i", 0.4114, 0, 0.7136], ["Al", "4h", 0, 0.2493, 0.5], ["Al", "4i", 0.02, 0, 0.6683], ["Al", "4i", 0.1619, 0, 0.2171], ["Al", "4i", 0.199, 0, 0.7304], ["Al", "4i", 0.2621, 0, 0.5425], ["Al", "4i", 0.2648, 0, 0.9639], ["Al", "4i", 0.4248, 0, 0.9124], ["Al", "4i", 0.4435, 0, 0.3248], ["Al", "8j", 0.0081, 0.2344, 0.173], ["Al", "8j", 0.129, 0.223, 0.3896], ["Al", "8j", 0.1306, 0.2085, 0.021], ["Al", "8j", 0.1796, 0.2841, 0.8376], ["Al", "8j", 0.1858, 0.2868, 0.6141]], "relaxed_in": "r²SCAN", "starting_structure": "a calculated one from the Materials Project"}, "values": {"mean_charges_e": {"Co": -4.25, "Cu": -1.27, "Al": 1.52}, "charges_of_unlike_sites_e": {"Co1": -4.29, "Co2": -4.61, "Co3": -3.97, "Co4": -4.13, "Co5": -4.25, "Cu1": -1.06, "Cu2": -1.37, "Al1": 1.61, "Al2": 1.47, "Al3": 1.66, "Al4": 1.68, "Al5": 1.59, "Al6": 1.58, "Al7": 1.64, "Al8": 1.48, "Al9": 1.49, "Al10": 1.33, "Al11": 1.52, "Al12": 1.5, "Al13": 1.5}, "mean_basin_volumes_Å3": {"Co": 29.0, "Cu": 17.0, "Al": 8.4}}, "ground_state": {"method": "r²SCAN", "program": "our DFT code", "energy_above_hull_meV_per_atom": 2, "magnetic_order": "none"}, "run_times": {"this_property": ["Our DFT code, r²SCAN single point with Bader charges (51 atoms, 144 k-points): 3.4 min on 16 vCPUs (Intel Xeon)."]}}